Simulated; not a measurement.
{"formula": "Zr6MnSe2", "space_group": "P-62m", "property": "surface energy and work function", "of": {"face": "(0 0 0 1)", "terminations": ["Zr3Mn, with Zr3Se2 at 1.82 Å beneath it as cut", "Zr3Se2, with Zr3Mn at 1.82 Å beneath it as cut"]}, "method": {"name": "r²SCAN on a slab", "program": "dft", "known_error": "In our r²SCAN tests on four faces of Fe and Ni, work functions were 0.25 to 1.0 eV too low, and Fe's mean surface energy matched measurement; other magnets' are untested."}, "notes": ["The surface stress is rough: in our test on one face of a metal, it went from 0.8 to 1.9 N/m with the mesh and the thickness.", "The moments are sizes, for each element's outermost atoms, however deep those lie. Each is within a sphere whose radius is about 0.4 of its atom's shortest bond, so a change in that bond at the face changes the value by that alone.", "The cut breaks 30.8 Zr–Zr (3.10 to 3.65 Å), 12.3 Zr–Se (2.90 Å) and 6.2 Zr–Mn (2.60 Å) bonds per nm², for the two new faces together.", "The slab's two sides differ, so its energy and stress are their means, and any pair of numbers is in the order of the terminations.", "The slab is bare and stoichiometric. A learned potential (PET-OMat) chose its cut and starting positions, from which r²SCAN relaxed it, with its middle held. A reconstruction may have been missed, and no other thickness was tried.", "The remaining notes are on the crystal's structure and ground state.", "r²SCAN can give a metal moments that are too large, or that the real one lacks, and can choose the wrong order."], "caution": "Some of these results are doubtful; see the notes after them.", "structure": {"cell": {"a": 7.495, "c": 3.649}, "sites": [["Zr", "3f", 0.4174, 0, 0], ["Zr", "3g", 0.7523, 0, 0.5], ["Mn", "1a", 0, 0, 0], ["Se", "2d", "1/3", "2/3", 0.5]], "relaxed_in": "r²SCAN", "starting_structure": "a calculated one from the Alexandria database", "slab": {"atoms": 27, "thickness_A": 10.9, "surface_cell": {"a": 7.49, "b": 7.49, "gamma": 120.0}}}, "values": {"mean_surface_energy_J_per_m2": 1.58, "work_function_eV": [3.67, 3.25], "mean_tensile_surface_stress_averaged_over_directions_N_per_m": 1.2, "outer_atoms_move_out_from_slab_middle_A": [{"Zr": -0.2, "Mn": 0.38}, {"Zr": -0.21, "Se": -0.06}], "moment_within_spheres_of_topmost_atoms_μB": [{"Mn": 4.23}, {"Mn": 0.59}], "their_moment_within_spheres_in_the_crystal_μB": [{"Mn": 2.47}, {"Mn": 2.47}]}, "ground_state": {"method": "r²SCAN", "program": "dft", "energy_above_hull_meV_per_atom": 46, "magnetic_order": "ferromagnetic"}, "notes_on_the_results": {"notes": ["The slab was started in the crystal's magnetic order, and no other was tried at the face. Some Mn atoms near a face lost over 1.5 μB. That may be real, but the run may also have settled in a higher state, which would make its values false.", "The final run, on a finer mesh than the relaxation's, leaves forces of up to 0.11 eV/Å, so the moves are rough."]}, "run_times": {"this_property": ["The learned potential PET-OMat, first guess at the structure, which DFT may not use (9 atoms): 11 s on 4 vCPUs (AMD EPYC).", "The learned potential PET-OMat, screening and relaxations of candidate slabs, 3 runs (at most 96 atoms): from 50 s (1 face) to 4.1 min (9 faces) on 16 vCPUs, summing to 6.0 min.", "r²SCAN relaxation in a fixed cell, 3 runs (spin-polarised, cell with vacuum): from 86 s (27 atoms, 30 k-points, 5 steps) to 3.7 min (27 atoms, 25 k-points, 7 steps) on 16 vCPUs, summing to 6.9 min.", "r²SCAN single point, 6 runs (spin-polarised): from 47 s (9 atoms, 1,152 k-points) to 3.4 min (27 atoms, 75 k-points, cell with vacuum) on 16 vCPUs (Intel Xeon), summing to 11 min.", "Together these used 6.3 vCPU-hours.", "These runs were for 3 cuts of its faces together."]}}